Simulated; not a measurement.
{"formula": "Nd3UO6Cl3", "space_group": "P6_3/m", "property": "Bader charges", "method": {"name": "r²SCAN, with Bader's analysis of the density", "program": "our DFT code", "known_error": "In our tests on ten compounds of lanthanides with 4f in the core, our DFT code's charge on the lanthanide was 0.03 to 0.08 e higher than VASP's, and no other element's differed by more."}, "notes": ["A Bader charge is not an oxidation state: in a salt it's usually smaller, and in an alloy it also counts how the atoms share the space.", "Our own script averages the atoms' charges, and gives any maximum of the density on a bond between two like atoms of a non-metal or metalloid to those atoms.", "The values leave out spin–orbit coupling.", "The remaining notes are on the crystal's structure and ground state.", "Nd is calculated as trivalent, with its 4f electrons held in the core, so their moment and levels are left out. Its PAW file is pslibrary's, regenerated with an added f projector that was set by agreement with VASP.", "Where empty 5f levels set the gap, that in r²SCAN can be far narrower than a hybrid functional's, and we haven't tested it against measurement.", "With spin–orbit coupling a gap in r²SCAN is usually too narrow, so it needn't be nearer the real one than the gap without.", "The ground state's values with spin–orbit coupling are our DFT code's without it, plus the changes that VASP finds in r²SCAN, since our DFT code can't add it with our PAW files that hold 4f electrons in the core."], "caution": "The crystal's structure or ground state is in some doubt; see the notes after the results.", "structure": {"cell": {"a": 9.412, "c": 5.552}, "sites": [["Nd", "6h", 0.4047, 0.0905, 0.25], ["U", "2c", "1/3", "2/3", 0.25], ["O", "12i", 0.151, 0.5164, 0.006], ["Cl", "6h", 0.0587, 0.8104, 0.25]], "relaxed_in": "r²SCAN", "starting_structure": "a calculated one from the Materials Project"}, "values": {"mean_charges_e": {"Nd": 2.24, "U": 2.91, "O": -1.23, "Cl": -0.75}, "mean_basin_volumes_Å3": {"Nd": 16.5, "U": 14.0, "O": 12.2, "Cl": 25.5}}, "ground_state": {"method": "r²SCAN", "program": "our DFT code", "energy_above_hull_meV_per_atom": 0, "magnetic_order_without_4f_moments": "none"}, "notes_on_the_results": {"notes": ["The remaining notes are on the crystal's structure and ground state.", "The ground state's band edges weren't searched for again with spin–orbit coupling, so its gap with that may be too wide."]}, "run_times": {"this_property": ["Our DFT code, r²SCAN single point with Bader charges (26 atoms, 112 k-points): 17 s on 16 vCPUs (AMD EPYC)."]}}